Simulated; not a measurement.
{"formula": "LiEuTiO4", "space_group": "Pbcm", "property": "lattice thermal conductivity", "of": {"temperature_K": 300}, "method": {"name": "harmonic phonons by finite displacements in r²SCAN", "program": "Our DFT code for the forces and phonopy 4.13 for the interpolation, with our own scripts for the force constants and sums", "known_error": "In our tests of r²SCAN, 11 of 136 crystals with a measured structure had an imaginary mode, and in 7 crystals whose lowest mode was at 20i to 73i cm⁻¹, VASP's lay within 9 cm⁻¹ of it."}, "notes": ["The electrons are smeared by 0.15 eV, which weakens any anomaly that comes from the Fermi surface.", "The k-points can move a metal's low modes far: in our tests a denser mesh raised one by half in one metal, and made a large imaginary one real in another.", "The remaining notes are on the crystal's structure and ground state.", "r²SCAN puts Eu's filled 4f levels too high, which narrows the gap of a compound of divalent Eu or closes it, and its volume can be 5% too small. It also binds trivalent Eu too weakly, by about 0.6 eV for each Eu atom beyond its usual error, in our test against measurement.", "Beside the open 4f shell of trivalent Ce, Eu or Yb, the gap in r²SCAN usually opens at the 4f levels, and was 4 to 8 times too narrow in our tests on five oxides.", "r²SCAN can choose the wrong magnetic order, or give one to a crystal that really has none."], "caution": "Some of these results are doubtful; see the notes after them.", "structure": {"cell": {"a": 11.447, "b": 5.384, "c": 5.307}, "sites": [["Li", "4c", -0.0135, 0.25, 0], ["Eu", "4d", 0.3813, 0.5221, 0.25], ["Ti", "4d", 0.2122, 0.0081, 0.25], ["O", "4c", 0.2615, 0.25, 0], ["O", "4c", 0.7649, 0.25, 0], ["O", "4d", 0.0581, 0.0245, 0.25], ["O", "4d", 0.4239, 0.9453, 0.25]], "relaxed_in": "r²SCAN", "starting_structure": "a measured one from the Crystallography Open Database"}, "values": {"conductivity_W_per_m_K": null}, "ground_state": {"method": "r²SCAN", "program": "our DFT code", "energy_above_hull_meV_per_atom": 50, "magnetic_order": "ferromagnetic", "kind_of_order_is_decided_in_this_method": false}, "notes_on_the_results": {"notes": ["No conductivity was calculated, since the Boltzmann equation needs every phonon to be real.", "The imaginary modes weren't calculated again with more k-points, although too few can make one where the bands are steep.", "There are imaginary modes at 4 of the 8 wavevectors that were calculated. The lowest calculated mode is 101i cm⁻¹ at Γ. It has 53% of its kinetic energy on O and 43% on Eu, and moves the atoms mostly along c. O moves furthest. So in r²SCAN the crystal would distort at 0 K, but that functional can invent such a mode in a magnetic metal. In our test it gave a stable ferromagnet (hcp Co) a mode of about 250i cm⁻¹ in two codes, where PBEsol has a real one at 266 cm⁻¹.", "The remaining notes are on the crystal's structure and ground state.", "Its Eu has a moment of about 6 μB, which marks it as trivalent, or nearly so. The real trivalent ion has no moment in its ground state, since its orbital moment, which is left out here, cancels its spin. r²SCAN also puts its one empty majority-spin 4f level at or just above the Fermi level, which closes any real gap or makes it far too narrow.", "The magnetic order is undecided, since the lowest states are too close to rank with confidence."]}, "run_times": {"this_property": ["Our DFT code, r²SCAN single point, 116 runs (spin-polarised): from 52 s (28 atoms, 128 k-points) to 8.8 min (56 atoms, 64 k-points) on 16 vCPUs, summing to 5.7 h.", "phonopy, phonon spectrum and thermal properties from given force constants (28 atoms): 2 s on 4 vCPUs (Intel Xeon).", "phonopy, phonon density of states from given force constants (28 atoms): 1 s on 4 vCPUs (Intel Xeon).", "Together these used 91 vCPU-hours."]}}